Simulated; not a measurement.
{"material": "amorphous As₁₅Ge₁₂Se₆₃Te₁₀", "family": "selector and phase-change alloys", "design": {"base": "Se", "second": "As", "second_percent": 15, "third": "Ge", "third_percent": 12, "fourth": "Te", "fourth_percent": 10}, "nominal_atomic_percent": {"As": 15.0, "Ge": 12.0, "Se": 63.0, "Te": 10.0}, "method": "One cell of this glass, which learned potentials quenched from the melt and DFT then relaxed. One cell's values scatter about the glass's. The melts were cooled under a load, which was chosen to bring six trial glasses near their measured densities. So fast a quench leaves more disorder than a real glass has, and the composition may really crystallise or unmix. VASP then calculated the cells in r²SCAN+rVV10 at one k-point, without spin. A cell counts as relaxed if no force is over 0.15 eV/Å. A learned potential proposes how the ions follow a strain or a field, and directions in which it slides are pinned. That can leave one cell's modulus a fifth too high. The moduli are Voigt's averages, an upper bound. Neighbours are counted within 0.4 Å of the sum of their covalent radii but not across four-membered rings, and their means are over the atoms. The mean bond length averages each kind of bond's median. The formation energy is from the elements' crystals and molecules, whose runs had their own cutoff and k-meshes, with no correction. The electrons' responses are plain r²SCAN's. The spectrum is of independent electrons on a finer mesh, with the empty bands raised by HSE06's shift. Tauc's line is fitted where α is 100,000 to 400,000 per cm. The index is at 1550 nm, from that spectrum alone. The index leaves out the defects' absorption, below the Tauc gap or under 0.25 eV in r²SCAN. A nearly gapless cell's index can be a fifth from the others'.", "check_against_measurements": {"summary": "Against measurements on chalcogenide films and glasses, this method's mean error, and its root-mean-square error in a change, were: density 3% low and 4% (32 cases, and 1 with no value); Young's modulus 14% low and 20% (32 cases); index 7% high and 11% (18 cases); dielectric constant κ 4% high and 24% (8 cases, and 2 with no value); Tauc gap 22% low and 29% (27 cases). Over amorphous materials of all sorts, they were 1% high and 2% for 50 bond lengths, and 1% high and 13% for 53 coordination numbers. Between like materials the Tauc gap did no better than predicting no change. There were too few cases to judge dielectric constant κ. No formation energy or thermal conductivity was compared.", "properties": {"density": {"bar": "met", "least_change_taken_as_resolved": "10%"}, "Young's modulus": {"bar": "missed, with an error in a change of 20%, against a bar of 13% and 44% for predicting no change", "least_change_taken_as_resolved": "22%"}, "refractive index": {"bar": "missed, with an error in a change of 11%, against a bar of 3.5% and 22% for predicting no change", "least_change_taken_as_resolved": "13%"}, "mean bond length": {"bar": "missed, with an error in a change of 2.7% among films, against a bar of 2% and 22% for predicting no change", "least_change_taken_as_resolved": "4%"}, "mean coordination number": {"bar": "missed, with an error in a change of 13% (15% among films), against a bar of 10% and 69% for predicting no change", "least_change_taken_as_resolved": "17%"}}, "failed": {"Tauc gap, between like materials": "an error in a change of 29%, against a bar of 9% and 24% for predicting no change"}}, "atoms_in_the_cell": {"As": 14, "Ge": 12, "Se": 62, "Te": 10}, "density_g_per_cm3": 4.333, "youngs_modulus_gpa": 16.113, "mean_coordination": 2.429, "mean_bond_length_angstrom": 2.444, "formation_energy_ev_per_atom": -0.053, "static_dielectric_constant": 12.055, "refractive_index": 2.816, "tauc_gap_ev": 1.301, "bulk_modulus_gpa": 11.657, "shear_modulus_gpa": 6.345, "electronic_dielectric_constant": 7.761, "hse06_gap_between_levels_at_gamma_ev": 1.548, "failures": [], "structure_from_the_learned_potential": {"cubic_cell_side_angstrom": 14.576, "positions_angstrom": {"As": [[2.664, 11.117, 5.837], [3.11, 5.714, 4.058], [8.547, 2.661, 3.73], [5.441, 12.034, 11.831], [1.767, 5.926, 13.263], [13.793, 7.834, 11.517], [6.442, 9.366, 13.747], [8.268, 9.271, 8.816], [12.705, 13.838, 12.91], [8.064, 0.216, 9.399], [2.366, 3.685, 10.716], [0.042, 9.761, 1.89], [12.864, 3.333, 1.35], [4.972, 7.876, 8.9]], "Ge": [[1.583, 1.917, 7.84], [1.297, 8.389, 4.639], [10.081, 11.911, 9.157], [10.156, 1.551, 6.516], [6.799, 1.106, 0.151], [3.828, 14.272, 9.685], [13.255, 10.818, 13.394], [10.698, 5.654, 3.272], [8.524, 2.74, 11.876], [12.993, 0.496, 6.772], [5.981, 13.912, 2.553], [14.06, 0.401, 1.322]], "Se": [[8.337, 0.099, 7.038], [5.565, 5.881, 3.635], [13.897, 7.543, 7.964], [7.435, 4.808, 12.418], [6.497, 3.457, 0.298], [6.317, 5.775, 8.837], [12.262, 8.664, 13.206], [10.391, 6.322, 7.529], [2.766, 3.533, 4.816], [14.309, 13.134, 2.854], [0.45, 2.455, 1.997], [11.153, 7.477, 1.839], [0.259, 1.703, 5.883], [7.751, 0.621, 12.606], [4.98, 1.65, 9.212], [10.228, 13.956, 10.277], [0.362, 3.31, 9.33], [2.13, 13.454, 5.671], [7.15, 8.62, 1.35], [4.724, 12.357, 8.505], [8.008, 11.57, 8.04], [1.165, 3.583, 12.856], [2.241, 9.343, 2.654], [9.775, 10.052, 10.61], [0.315, 14.404, 13.746], [13.444, 12.05, 11.394], [2.036, 13.463, 3.348], [13.078, 5.558, 11.784], [14.339, 6.639, 4.011], [11.549, 11.717, 7.263], [5.68, 11.594, 2.814], [3.96, 13.934, 12.052], [13.473, 12.919, 7.792], [1.881, 5.99, 1.038], [8.139, 14.53, 1.715], [3.634, 10.387, 12.094], [12.601, 8.636, 9.573], [11.741, 1.937, 8.224], [2.849, 10.975, 8.246], [1.534, 14.467, 9.111], [0.423, 10.204, 5.877], [3.294, 7.557, 10.611], [0.83, 10.482, 14.353], [8.529, 2.583, 9.523], [11.804, 1.119, 1.143], [4.683, 0.128, 0.694], [1.923, 5.847, 9.701], [2.866, 7.234, 5.975], [6.503, 11.773, 13.994], [4.046, 9.18, 14.095], [6.352, 9.206, 10.287], [3.764, 2.636, 7.172], [10.742, 3.064, 12.767], [12.351, 3.972, 3.62], [8.579, 9.454, 4.933], [8.7, 4.693, 2.422], [6.674, 6.104, 6.486], [4.102, 5.362, 12.773], [11.84, 12.272, 0.017], [9.268, 3.616, 5.819], [5.558, 0.331, 4.638], [11.485, 0.358, 4.948]], "Te": [[3.966, 3.148, 14.114], [5.874, 2.788, 3.947], [6.982, 11.641, 5.063], [12.694, 5.276, 7.783], [10.659, 5.613, 12.704], [5.374, 6.727, 1.206], [10.666, 7.415, 5.218], [8.714, 6.002, 10.42], [6.341, 8.697, 6.014], [13.917, 6.977, 1.5]]}}, "structure_relaxed_by_dft": {"cubic_cell_side_angstrom": 14.583, "positions_angstrom": {"As": [[2.599, 11.19, 5.771], [3.086, 5.784, 3.971], [8.568, 2.602, 3.855], [5.459, 12.008, 11.794], [1.804, 6.028, 13.278], [13.808, 7.798, 11.554], [6.477, 9.514, 13.819], [8.273, 9.251, 8.866], [12.781, 13.825, 12.843], [8.067, 0.227, 9.506], [2.491, 3.717, 10.798], [14.578, 9.717, 1.762], [12.899, 3.232, 1.404], [4.88, 7.857, 8.9]], "Ge": [[1.656, 1.889, 7.824], [1.211, 8.426, 4.599], [10.104, 11.919, 9.255], [10.176, 1.563, 6.632], [6.728, 1.196, 0.191], [3.937, 14.214, 9.526], [13.253, 10.767, 13.315], [10.739, 5.564, 3.289], [8.53, 2.747, 11.969], [13.037, 0.527, 6.804], [5.854, 14.017, 2.608], [14.105, 0.277, 1.273]], "Se": [[8.36, 0.079, 7.14], [5.549, 5.966, 3.606], [14.013, 7.647, 8.029], [7.433, 4.823, 12.461], [6.443, 3.551, 0.344], [6.214, 5.712, 8.849], [12.236, 8.627, 13.224], [10.54, 6.328, 7.469], [2.76, 3.607, 4.696], [14.359, 13.017, 2.784], [0.466, 2.299, 2.064], [11.168, 7.299, 1.747], [0.26, 1.813, 5.906], [7.832, 0.622, 12.744], [4.963, 1.691, 9.158], [10.22, 13.956, 10.398], [0.473, 3.123, 9.474], [2.046, 13.529, 5.621], [7.092, 8.861, 1.469], [4.827, 12.229, 8.447], [8.066, 11.548, 8.066], [1.186, 3.663, 12.894], [2.164, 9.372, 2.61], [9.761, 10.057, 10.694], [0.406, 14.289, 13.717], [13.427, 11.991, 11.309], [2.054, 13.434, 3.277], [13.107, 5.487, 11.788], [14.342, 6.615, 3.955], [11.564, 11.769, 7.359], [5.558, 11.682, 2.857], [4.109, 14.005, 11.907], [13.526, 12.95, 7.828], [1.986, 6.114, 1.023], [8.031, 0.036, 1.789], [3.616, 10.382, 12.064], [12.612, 8.634, 9.635], [11.795, 1.929, 8.311], [2.887, 10.939, 8.177], [1.668, 14.298, 8.834], [0.353, 10.256, 5.841], [3.129, 7.6, 10.552], [0.844, 10.358, 14.225], [8.588, 2.593, 9.61], [11.852, 1.002, 1.085], [4.592, 0.226, 0.711], [1.855, 5.782, 9.686], [2.802, 7.286, 5.914], [6.387, 11.93, 14.025], [4.058, 9.148, 14.048], [6.327, 9.118, 10.307], [3.806, 2.641, 7.119], [10.717, 3.092, 12.924], [12.373, 3.86, 3.668], [8.445, 9.604, 4.821], [8.746, 4.584, 2.459], [6.556, 6.071, 6.514], [4.103, 5.401, 12.752], [11.881, 12.269, 14.519], [9.234, 3.614, 5.97], [5.405, 0.41, 4.692], [11.48, 0.391, 5.011]], "Te": [[3.881, 3.231, 14.192], [5.9, 2.841, 4.011], [6.949, 11.705, 5.044], [12.865, 5.345, 7.804], [10.655, 5.635, 12.592], [5.465, 6.836, 1.2], [10.687, 7.376, 5.16], [8.665, 5.945, 10.402], [6.371, 8.677, 6.114], [13.933, 6.912, 1.435]]}}, "run_times": ["melt and quench on a learned NEP in LAMMPS, and an anneal on PET-MAD-S 1.6, 6 runs (98 to 102 atoms): 1,220 to 1,676 s each on 4 vCPUs (AMD EPYC).", "r²SCAN+rVV10 relaxation in VASP, 6 runs (98 to 102 atoms): 552 to 2,520 s each on 16 vCPUs (AMD EPYC, Intel Xeon).", "r²SCAN response to a field in VASP, 4 runs (98 to 102 atoms): 1,266 to 3,234 s each on 16 vCPUs (AMD EPYC, Intel Xeon).", "r²SCAN+rVV10 force constants in VASP, 4 runs (98 to 102 atoms): 835 to 1,056 s each on 16 vCPUs (AMD EPYC, Intel Xeon).", "r²SCAN+rVV10 elastic constants in VASP, 5 runs (98 to 102 atoms): 863 to 1,259 s each on 16 vCPUs (AMD EPYC).", "HSE06 levels in VASP, 4 runs (98 to 102 atoms): 194 to 260 s each on 16 vCPUs (AMD EPYC, Intel Xeon).", "r²SCAN optical spectrum in VASP, 4 runs (98 to 102 atoms): 419 to 926 s each on 16 vCPUs (AMD EPYC, Intel Xeon).", "r²SCAN+rVV10 elastic constants in VASP, with no result: 1,265 s on 16 vCPUs (AMD EPYC)."]}